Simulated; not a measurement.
{"material": "amorphous Sb₆₀Te₄₀", "family": "selector and phase-change alloys", "design": {"base": "Sb", "second": "Te", "second_percent": 40, "third": null, "third_percent": 0, "fourth": null, "fourth_percent": 0}, "nominal_atomic_percent": {"Sb": 60.0, "Te": 40.0}, "method": "One cell of this glass, which learned potentials quenched from the melt and DFT then relaxed. One cell's values scatter about the glass's. The melts were cooled under a load, which was chosen to bring six trial glasses near their measured densities. So fast a quench leaves more disorder than a real glass has, and the composition may really crystallise or unmix. VASP then calculated the cells in r²SCAN+rVV10 at one k-point, without spin. A learned potential proposes how the ions follow a strain or a field, and directions in which it slides are pinned. That can leave one cell's modulus a fifth too high. The moduli are Voigt's averages, an upper bound. Neighbours are counted within 0.4 Å of the sum of their covalent radii but not across four-membered rings, and their means are over the atoms. The mean bond length averages each kind of bond's median. The formation energy is from the elements' crystals and molecules, with no correction. The electrons' responses are plain r²SCAN's. The spectrum is of independent electrons on a finer mesh, with the empty bands raised by HSE06's shift. Tauc's line is fitted where α is 100,000 to 400,000 per cm. The index is at 1550 nm, from that spectrum alone. The index leaves out the defects' absorption, below the Tauc gap or under 0.25 eV in r²SCAN. A nearly gapless cell's index can be a fifth from the others'.", "check_against_measurements": {"summary": "Against measurements on chalcogenide films and glasses, this method's mean error, and its root-mean-square error in a change, were: density 3% low and 4% (32 cases, and 1 with no value); Young's modulus 14% low and 20% (32 cases); index 7% high and 11% (18 cases); dielectric constant κ 4% high and 24% (8 cases, and 2 with no value); Tauc gap 22% low and 29% (27 cases). Over amorphous materials of all sorts, they were 1% high and 2% for 50 bond lengths, and 1% high and 13% for 53 coordination numbers. Between like materials the Tauc gap did no better than predicting no change. There were too few cases to judge dielectric constant κ. No formation energy or thermal conductivity was compared.", "properties": {"density": {"bar": "met", "least_change_taken_as_resolved": "10%"}, "Young's modulus": {"bar": "missed, with an error in a change of 20%, against a bar of 13% and 44% for predicting no change", "least_change_taken_as_resolved": "22%"}, "refractive index": {"bar": "missed, with an error in a change of 11%, against a bar of 3.5% and 22% for predicting no change", "least_change_taken_as_resolved": "13%"}, "mean bond length": {"bar": "missed, with an error in a change of 2.7% among films, against a bar of 2% and 22% for predicting no change", "least_change_taken_as_resolved": "4%"}, "mean coordination number": {"bar": "missed, with an error in a change of 13% (15% among films), against a bar of 10% and 69% for predicting no change", "least_change_taken_as_resolved": "17%"}}, "failed": {"Tauc gap, between like materials": "an error in a change of 29%, against a bar of 9% and 24% for predicting no change"}}, "atoms_in_the_cell": {"Sb": 60, "Te": 40}, "density_g_per_cm3": 5.933, "youngs_modulus_gpa": 21.913, "mean_coordination": 2.86, "mean_bond_length_angstrom": 2.889, "formation_energy_ev_per_atom": 0.05, "refractive_index": 5.684, "tauc_gap_ev": 0.396, "bulk_modulus_gpa": 18.458, "shear_modulus_gpa": 8.414, "hse06_gap_between_levels_at_gamma_ev": 0.638, "failures": ["It gave no response to a field. Its gap in r²SCAN is under 0.25 eV, which is too narrow for a finite field."], "structure_from_the_learned_potential": {"cubic_cell_side_angstrom": 14.764, "positions_angstrom": {"Sb": [[9.153, 10.83, 1.96], [13.316, 12.725, 8.453], [10.471, 10.436, 6.316], [8.299, 14.612, 3.854], [10.421, 12.94, 8.16], [14.305, 3.673, 7.635], [7.842, 6.057, 6.756], [3.79, 10.852, 11.038], [8.073, 13.16, 12.015], [1.352, 9.169, 5.301], [5.744, 6.202, 12.781], [9.273, 0.145, 0.021], [1.255, 5.978, 13.995], [6.219, 3.053, 1.901], [2.095, 9.118, 12.664], [13.081, 13.817, 5.711], [3.58, 6.095, 5.656], [1.393, 0.045, 7.217], [12.628, 4.345, 4.832], [11.128, 12.311, 3.775], [5.164, 3.651, 11.505], [1.769, 11.082, 1.775], [6.254, 9.429, 10.796], [2.305, 13.016, 14.002], [13.07, 4.989, 11.555], [9.644, 8.45, 8.328], [13.254, 7.839, 11.177], [4.33, 11.287, 6.77], [0.038, 0.467, 3.47], [9.35, 4.109, 10.891], [10.016, 4.936, 3.795], [11.619, 14.068, 1.472], [4.548, 9.594, 0.276], [10.36, 7.947, 13.454], [5.845, 0.124, 7.027], [3.792, 5.189, 0.267], [12.599, 3.712, 0.886], [12.981, 7.124, 5.565], [1.234, 7.896, 10.198], [4.144, 6.881, 8.372], [11.744, 4.43, 8.996], [3.398, 2.447, 13.493], [10.722, 5.061, 13.239], [0.536, 11.759, 4.32], [7.7, 11.637, 9.616], [12.23, 7.176, 8.366], [6.218, 0.351, 10.975], [7.392, 7.477, 1.859], [3.218, 1.66, 8.955], [6.069, 4.725, 8.642], [12.299, 12.776, 11.572], [4.167, 9.041, 4.766], [14.748, 3.368, 13.751], [13.799, 0.38, 12.469], [4.171, 7.395, 2.159], [5.574, 0.993, 14.679], [1.458, 1.845, 1.285], [0.852, 2.972, 10.109], [13.755, 10.821, 14.692], [12.242, 1.657, 2.997]], "Te": [[10.176, 10.225, 10.459], [14.474, 13.832, 0.388], [9.099, 2.368, 1.814], [7.31, 12.718, 5.856], [10.738, 0.472, 6.456], [3.451, 14.442, 1.489], [5.864, 1.219, 4.049], [10.257, 14.587, 10.701], [7.3, 9.388, 14.438], [3.06, 13.494, 5.262], [7.502, 2.438, 12.663], [7.638, 5.256, 14.585], [7.928, 6.512, 10.602], [1.895, 10.444, 7.937], [13.509, 0.98, 9.525], [13.135, 7.911, 14.239], [14.426, 5.014, 2.784], [9.455, 3.785, 6.359], [0.749, 6.173, 7.143], [5.19, 12.243, 13.092], [7.408, 13.103, 1.552], [4.86, 13.143, 9.114], [0.276, 11.21, 11.96], [2.37, 0.234, 11.927], [4.227, 3.305, 6.859], [1.304, 8.278, 2.101], [7.719, 1.361, 8.776], [13.147, 10.139, 7.131], [2.331, 5.498, 11.324], [3.173, 3.614, 2.686], [11.437, 1.793, 13.337], [11.092, 11.618, 13.926], [6.282, 5.571, 4.445], [1.295, 2.203, 5.363], [6.043, 8.942, 7.972], [7.428, 9.759, 3.891], [10.332, 7.639, 1.541], [10.182, 7.659, 4.856], [4.504, 11.212, 2.685], [12.97, 10.339, 2.956]]}}, "structure_relaxed_by_dft": {"cubic_cell_side_angstrom": 15.144, "positions_angstrom": {"Sb": [[9.289, 11.147, 1.897], [13.288, 13.179, 8.253], [10.716, 10.661, 6.335], [8.595, 14.871, 4.053], [10.391, 13.112, 8.254], [14.772, 3.715, 7.567], [7.768, 6.243, 6.901], [3.972, 11.26, 11.549], [8.296, 13.285, 12.305], [1.313, 9.57, 5.584], [6.185, 6.143, 13.083], [9.596, 0.059, 15.131], [1.263, 6.16, 14.631], [6.637, 3.05, 2.005], [2.087, 9.576, 13.044], [12.923, 14.357, 5.567], [3.525, 6.333, 5.898], [1.522, 15.001, 7.484], [13.088, 4.631, 4.791], [11.354, 12.594, 3.685], [5.478, 3.587, 11.884], [1.881, 11.498, 1.993], [6.276, 9.602, 11.185], [2.432, 13.596, 14.447], [13.505, 5.06, 11.635], [9.847, 8.698, 8.32], [13.716, 7.942, 11.436], [4.366, 11.434, 7.131], [0.13, 0.512, 3.3], [9.611, 4.332, 10.943], [10.31, 4.99, 4.009], [11.989, 14.486, 1.474], [4.698, 9.8, 0.536], [10.758, 8.073, 13.709], [6.049, 15.021, 7.229], [3.826, 5.363, 0.505], [12.837, 3.813, 0.719], [13.242, 7.381, 5.705], [1.407, 8.074, 10.691], [4.171, 6.743, 8.694], [11.578, 4.545, 8.781], [3.67, 2.712, 13.987], [11.115, 5.182, 13.283], [0.693, 12.22, 4.537], [7.803, 11.708, 9.931], [12.393, 7.32, 8.476], [6.466, 0.155, 11.347], [7.92, 7.519, 1.912], [3.342, 1.461, 9.139], [6.204, 4.668, 8.825], [12.731, 13.239, 11.774], [4.124, 9.125, 5.12], [14.994, 3.723, 13.909], [14.157, 0.477, 12.826], [4.114, 7.672, 2.511], [5.768, 1.103, 15.124], [1.612, 2.087, 1.351], [1.05, 3.058, 9.987], [14.154, 11.273, 15.04], [12.72, 1.732, 2.966]], "Te": [[10.408, 10.537, 10.429], [14.906, 14.244, 0.422], [9.38, 2.177, 1.874], [7.448, 12.93, 5.951], [10.677, 0.488, 6.604], [3.515, 15.104, 1.583], [6.359, 1.392, 4.398], [10.486, 14.729, 10.913], [7.4, 9.407, 14.957], [3.127, 13.739, 5.464], [7.756, 2.252, 12.974], [7.993, 5.148, 14.966], [8.098, 6.729, 10.924], [1.857, 10.77, 8.203], [14.093, 1.185, 9.965], [13.508, 8.273, 14.339], [14.5, 5.483, 2.543], [9.488, 3.993, 6.605], [0.62, 6.314, 7.352], [5.44, 12.447, 13.645], [7.638, 13.453, 1.616], [4.845, 13.41, 9.333], [0.477, 11.804, 12.379], [2.629, 0.402, 12.393], [4.268, 3.296, 7.165], [1.428, 8.624, 2.268], [7.84, 1.163, 9.064], [13.394, 10.539, 7.256], [2.542, 5.881, 12.082], [3.268, 3.838, 2.847], [11.762, 1.801, 13.67], [11.561, 12.068, 14.147], [6.17, 5.716, 4.658], [1.188, 2.052, 5.687], [5.883, 8.996, 8.413], [7.696, 9.914, 3.801], [10.727, 7.724, 1.426], [10.438, 7.719, 4.816], [4.608, 11.589, 2.748], [13.345, 10.764, 2.868]]}}, "run_times": ["melt and quench on a learned NEP in LAMMPS, and an anneal on PET-MAD-S 1.6, 6 runs (100 atoms): 1,214 to 1,377 s each on 4 vCPUs (AMD EPYC).", "r²SCAN+rVV10 relaxation in VASP, 6 runs (100 atoms): 715 to 1,562 s each on 16 vCPUs (AMD EPYC, Intel Xeon).", "r²SCAN response to a field in VASP, with no result, 3 runs: 63 to 84 s each on 16 vCPUs (AMD EPYC, Intel Xeon).", "r²SCAN+rVV10 elastic constants in VASP, 6 runs (100 atoms): 934 to 1,806 s each on 16 vCPUs (AMD EPYC, Intel Xeon).", "HSE06 levels in VASP, 4 runs (100 atoms): 177 to 224 s each on 16 vCPUs (AMD EPYC, Intel Xeon).", "r²SCAN optical spectrum in VASP, 4 runs (100 atoms): 425 to 748 s each on 16 vCPUs (AMD EPYC, Intel Xeon).", "r²SCAN response to a field in VASP (100 atoms): 3,913 s on 16 vCPUs (Intel Xeon)."]}